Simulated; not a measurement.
{"formula": "Ca2Pd4AuSb3", "space_group": "P-4m2", "property": "electric field gradients and quadrupole couplings", "method": {"name": "r²SCAN", "program": "our DFT code", "known_error": "These runs use's own PAW data, which differ from the ground state's."}, "notes": ["The gradients are for atoms at rest. Vzz is the tensor's principal value of largest size. A coupling is the size of eQVzz/h, for the isotope's tabulated quadrupole moment Q (Stone, IAEA, INDC(NDS)-0833, 2021). A site's number counts its element's sites in the structure's order.", "Spin–orbit coupling is left out, which can move the gradients at and beside Au and Sb. In our tests it moved some heavy elements' by next to nothing, and Bi's in Bi₂Se₃ by over half."], "caution": "Some of these results are doubtful; see the notes after them.", "structure": {"cell": {"a": 4.443, "c": 11.04}, "sites": [["Ca", "2g", 0, 0.5, 0.2538], ["Pd", "1a", 0, 0, 0], ["Pd", "1b", 0.5, 0.5, 0], ["Pd", "2g", 0, 0.5, 0.6378], ["Au", "1c", 0.5, 0.5, 0.5], ["Sb", "1d", 0, 0, 0.5], ["Sb", "2g", 0, 0.5, 0.868]], "relaxed_in": "r²SCAN", "starting_structure": "a calculated one from the Alexandria database"}, "values": {"sites": {"Ca": {"Vzz_1e21_V_per_m2": 0.62, "asymmetry": 0.28, "isotope": "43Ca", "quadrupole_coupling_size_MHz": 0.61, "highest_NQR_line_MHz": 0.13}, "Pd1": {"Vzz_1e21_V_per_m2": 1.59, "asymmetry": 0.0, "isotope": "105Pd", "quadrupole_coupling_size_MHz": 25.3, "highest_NQR_line_MHz": 7.6}, "Pd2": {"Vzz_1e21_V_per_m2": 2.42, "asymmetry": 0.0, "isotope": "105Pd", "quadrupole_coupling_size_MHz": 38.7, "highest_NQR_line_MHz": 11.6}, "Pd3": {"Vzz_1e21_V_per_m2": -2.32, "asymmetry": 0.81, "isotope": "105Pd", "quadrupole_coupling_size_MHz": 37.0, "highest_NQR_line_MHz": 10.1}, "Au": {"Vzz_1e21_V_per_m2": 8.18, "asymmetry": 0.0, "Vzz_axis": "along c", "isotope": "197Au", "quadrupole_coupling_size_MHz": 108, "highest_NQR_line_MHz": 54.1}, "Sb1": {"Vzz_1e21_V_per_m2": -9.06, "asymmetry": 0.0, "isotope": "121Sb", "quadrupole_coupling_size_MHz": 119, "highest_NQR_line_MHz": 35.7}, "Sb2": {"Vzz_1e21_V_per_m2": 2.49, "asymmetry": 0.96, "isotope": "121Sb", "quadrupole_coupling_size_MHz": 32.6, "highest_NQR_line_MHz": 8.69}}}, "ground_state": {"method": "r²SCAN", "program": "our DFT code", "energy_above_hull_meV_per_atom": 49, "magnetic_order": "none"}, "notes_on_the_results": {"notes": ["By Löwdin's projections in our DFT code, Au's d orbitals hold 9.75 electrons, and dxy + dx²−y² − (dxz + dyz)/2 − dz² is −0.01, with z along the axis of Vzz. These counts move charge from anions to cations, so they compare only between sites with like neighbours, and to about 0.03 electron. A positive imbalance makes Vzz more positive, but uneven p orbitals, which aren't counted, often outweigh it.", "The gradient at Pd1, Pd2 and Pd3 is what is left of large parts that cancel. In our repeats of gradients over 0.3 × 10²¹ V/m² that passed our other checks, our DFT code's and VASP's sizes differed by over a quarter at 3 of 36 sites of Pd.", "The gradient at Au is less sure than the known error says. Those of linear gold(I) were 11 to 38% too small, and those of square-planar gold(III) up to 1.9 mm/s off, most of all where the measured one is near zero.", "At Ca, Pd1, Pd2, Pd3, Sb1 and Sb2, a coarser mesh of k-points may change the gradient by up to a quarter, or by 0.04 × 10²¹ V/m² where it is small.", "Where the asymmetry is near 1, Vzz's sign and axis say little."]}, "run_times": {"this_property": ["Our DFT code, r²SCAN single point with electric field gradients (10 atoms, 1,960 k-points): 3.6 min on 4 vCPUs (Intel Xeon).", "Our DFT code, r²SCAN single point with electric field gradients on a coarser k-mesh as a check (10 atoms, 784 k-points): 52 s on 4 vCPUs (Intel Xeon).", "Our DFT code, r²SCAN single point (10 atoms, 384 k-points): 28 s on 4 vCPUs (AMD EPYC).", "Together these used 20 vCPU-minutes."]}}